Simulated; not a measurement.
{"material": "amorphous SiO₂/largely crystalline HfO₂ with an oxide layer of 75% Al and 25% Ge", "family": "dipole layers between amorphous silica and largely crystalline hafnia", "design": {"dopant": "Ge", "codopant": "Al", "share": 75}, "added_cations_1e14_per_cm2": {"Al": 5.44, "Ge": 1.81}, "method": "Learned potentials made this structure. NEP89 quenched the two films, and PET-MAD relaxed them, and then, with every mass set to 25 u, melted the middle of the stack at 5000 K, held it at 3200 K for 4.5 ps, cooled it to 1400 K in 9 ps and then to 100 K, and relaxed it. r²SCAN at 500 eV (PAW, Γ point, dipole correction) then relaxed it for up to 12 steps, towards 0.12 eV/Å. Atoms tagged 0 stayed where the potentials put them, and those tagged 2 moved as one body. The undoped stacks' and crystalline oxides' values were calculated beforehand in the DFT code, with the same PAW files. A threshold shift is the vacuum step of a blank, which is the same stack with a layer of HfO₂, less this stack's.", "check_against_measurements": "This method missed its check: for six elements, differences between mean shifts were 0.32 V off, where 0.25 was allowed and predicting no change gives 0.44. That supports a large change's direction, and not its size. The other quantities are unchecked. Measured with Al alone, in other stacks: +40 mV for each 10¹⁴/cm² (Suarez-Segovia et al., IEEE Electron Device Letters), and +0.12 V for 0.56 nm of its oxide (Zheng et al., IEEE Transactions on Electron Devices, 2022). No measured shift was compared for Ge.", "limits": "There is no silicon channel, gate metal or fixed charge, and the layer was put at the interface by hand. The potentials have no explicit long-range electrostatics. PET-MAD's energies favour large dipoles more than r²SCAN's do, so it probably exaggerates differences between layers. The slab's free faces can set its gap. The melt's height is fixed by an assumed volume for each oxide, which the added thickness mostly repeats.", "note": "This is one small glass. Its step scatters from glass to glass by 0.6 to 1.2 V, depending on the layer, so only the mean of many is a prediction. A state's shares are as the DFT code divides it among the atoms, and another division would give other shares.", "zero_of_the_shifts": "The blank only adds HfO₂ to HfO₂, which should shift nothing, yet its vacuum step lies 0.26 ± 0.05 V from that of the stack with no layer, for an unknown cause. So the zero of these shifts is unsure by about that much, and those from the blank were mostly more negative than the measured ones.", "threshold_shift_of_all_cells_V": {"mean": 0.224, "standard_error": 0.083, "cells": 125, "mean_from_the_stack_with_no_layer": 0.476}, "r2SCAN": {"vacuum_step_hafnia_less_silica_eV": -1.714, "slab_gap_eV": 3.172, "highest_filled_state_shares": {"O": 0.96, "Si": 0.03, "Hf": 0.0, "Ge": 0.0, "Al": 0.01}, "lowest_empty_state_shares": {"O": 0.54, "Si": 0.04, "Hf": 0.05, "Ge": 0.32, "Al": 0.07}, "threshold_shift_V": 0.345, "largest_force_left_eV_per_angstrom": 0.072, "dopants": {"Al": {"effective_coordination_number": 3.95, "oxygen_bond_angstrom": 1.786, "share_of_its_oxygens_on_Si": 0.33, "share_of_its_oxygens_on_Hf": 0.52}, "Ge": {"effective_coordination_number": 3.85, "oxygen_bond_angstrom": 1.773, "share_of_its_oxygens_on_Si": 0.38, "share_of_its_oxygens_on_Hf": 0.25}}, "Si_O_Si_bridges": 43, "oxygens_on_one_Si": 10, "O_O_bonds": 0}, "structure_from_the_learned_potentials": {"cell_angstrom": [10.5, 10.5, 29.0], "elements": "O O Si O O O O Si Si O O Si O O O Si O O Si Si Si O O Si O O O Si O O Si Si O O O O O Si Si O O O Si Si O O Si O O Si O O O O O O O O O Si O Si Si O O O O Si Si O O Si Hf O O O Hf Hf O O O Hf O Hf O Hf Hf O O Hf Hf O O O O Hf O O O O Hf Hf O Hf Hf O O O O O O O O O Hf Hf Hf Hf O O O O O Hf O O Hf O O O O Hf O O O Hf Hf O O O Hf O O O O O O O O O O Ge Al Ge Al Al O O O O O Al Al Al O", "tags": "100010111010110001101101111100110011101101010001000101011110010100001000112212121111212222222122211212122112112211121222122111111112122211221221111111111111111111111", "positions_angstrom": [[9.937, 1.301, 11.614], [0.514, 7.755, 8.247], [7.578, 5.099, 6.285], [5.448, 2.96, 7.64], [0.707, 9.491, 12.474], [6.96, 9.418, 6.068], [9.345, 6.169, 12.724], [8.754, 2.413, 11.6], [2.999, 0.314, 9.799], [1.35, 4.02, 5.701], [2.074, 7.419, 12.083], [0.034, 3.964, 6.685], [1.788, 0.718, 10.774], [5.29, 2.039, 15.618], [3.249, 5.728, 5.931], [6.077, 6.374, 8.539], [7.47, 6.648, 5.712], [9.911, 6.16, 10.061], [0.813, 0.567, 12.067], [3.808, 7.034, 6.695], [3.934, 3.74, 11.658], [4.887, 3.321, 12.909], [5.039, 7.69, 5.866], [7.884, 8.964, 14.868], [1.002, 5.1, 11.896], [7.958, 9.996, 10.646], [7.707, 2.018, 10.403], [6.08, 6.816, 11.529], [6.71, 7.757, 7.972], [0.316, 5.029, 7.877], [7.91, 0.663, 9.522], [4.524, 9.315, 12.008], [4.504, 6.445, 8.069], [2.979, 3.756, 7.772], [8.132, 2.439, 13.084], [4.156, 10.098, 10.665], [9.281, 3.906, 11.265], [4.164, 3.02, 8.596], [9.947, 5.355, 11.478], [1.588, 8.11, 14.651], [4.05, 3.232, 5.448], [1.98, 6.137, 9.705], [5.555, 2.891, 6.033], [1.901, 8.614, 13.149], [9.461, 0.794, 8.879], [3.743, 1.508, 9.005], [9.966, 0.881, 7.35], [7.364, 7.769, 11.64], [0.534, 10.145, 7.037], [2.902, 4.169, 6.181], [2.411, 9.718, 8.776], [6.141, 6.085, 10.107], [6.595, 4.036, 5.521], [2.531, 3.036, 11.982], [0.008, 2.388, 7.073], [8.345, 9.401, 13.375], [6.228, 5.728, 12.724], [3.626, 5.358, 11.711], [4.776, 7.748, 11.665], [0.559, 6.25, 8.888], [9.084, 4.483, 6.12], [7.438, 9.328, 12.009], [1.488, 8.949, 7.691], [4.466, 3.599, 10.103], [8.576, 0.774, 6.54], [6.12, 1.372, 5.858], [6.996, 5.216, 7.821], [7.029, 0.372, 6.794], [2.221, 6.026, 11.321], [2.605, 8.134, 6.805], [6.599, 0.377, 8.418], [6.583, 7.89, 6.348], [3.62, 1.986, 18.327], [2.982, 7.75, 18.132], [6.531, 5.579, 23.544], [1.612, 0.331, 21.738], [6.102, 3.855, 19.558], [2.723, 9.078, 22.019], [2.716, 3.419, 14.862], [9.389, 3.829, 21.539], [4.65, 0.235, 18.023], [3.95, 5.831, 18.024], [2.304, 5.821, 16.547], [1.09, 3.835, 19.486], [4.089, 2.081, 23.508], [1.167, 4.203, 16.094], [0.137, 0.328, 23.125], [4.142, 0.332, 21.544], [9.338, 2.081, 23.499], [2.726, 2.081, 22.028], [7.973, 5.578, 22.016], [9.336, 5.584, 23.495], [6.533, 9.074, 23.544], [2.427, 2.162, 19.956], [1.28, 2.079, 23.552], [5.388, 0.325, 23.128], [4.14, 3.828, 21.544], [9.828, 0.349, 18.048], [10.396, 2.239, 19.522], [6.858, 3.826, 21.737], [6.417, 7.337, 19.28], [5.386, 7.326, 23.122], [8.087, 7.174, 17.918], [5.387, 3.827, 23.129], [7.975, 2.078, 22.021], [8.085, 4.749, 14.776], [5.181, 8.942, 19.543], [1.609, 3.829, 21.738], [7.716, 5.542, 19.909], [7.715, 9.17, 19.609], [9.387, 7.328, 21.532], [6.859, 0.327, 21.734], [2.497, 5.564, 19.721], [7.142, 0.781, 17.683], [8.794, 2.114, 18.132], [0.134, 3.829, 23.127], [9.229, 8.912, 18.02], [2.723, 5.58, 22.022], [1.279, 5.581, 23.546], [9.391, 0.332, 21.537], [0.401, 7.725, 17.54], [4.137, 7.326, 21.538], [6.532, 2.075, 23.548], [6.203, 0.263, 19.457], [7.594, 7.213, 14.758], [7.502, 3.841, 18.054], [0.854, 0.342, 19.555], [7.699, 1.98, 19.875], [5.233, 5.685, 19.712], [2.232, 0.317, 18.131], [5.168, 2.037, 19.694], [0.134, 7.328, 23.119], [0.006, 8.963, 19.645], [1.606, 7.329, 21.727], [4.089, 9.077, 23.494], [7.973, 9.078, 22.014], [8.846, 5.384, 18.263], [2.025, 3.347, 17.739], [6.857, 7.328, 21.726], [1.281, 9.076, 23.544], [1.369, 7.416, 19.375], [9.338, 9.079, 23.489], [4.088, 5.581, 23.499], [4.586, 3.843, 18.051], [6.649, 9.952, 15.3], [0.022, 5.618, 19.335], [3.346, 9.414, 13.118], [10.016, 3.814, 17.404], [0.103, 3.432, 14.463], [1.286, 1.222, 13.449], [9.017, 9.008, 15.981], [6.54, 5.633, 14.406], [1.207, 7.188, 16.046], [6.695, 1.086, 15.968], [3.597, 9.382, 18.64], [8.824, 3.063, 14.516], [5.467, 6.958, 17.572], [5.25, 4.917, 15.258], [2.425, 9.187, 20.002], [5.976, 9.886, 12.479], [8.246, 2.031, 15.856], [4.557, 3.356, 14.619], [9.168, 6.16, 14.4], [1.66, 2.88, 13.469], [10.452, 5.976, 15.56]]}, "structure_after_r2SCAN": {"cell_angstrom": [10.5, 10.5, 29.0], "elements": "O O Si O O O O Si Si O O Si O O O Si O O Si Si Si O O Si O O O Si O O Si Si O O O O O Si Si O O O Si Si O O Si O O Si O O O O O O O O O Si O Si Si O O O O Si Si O O Si Hf O O O Hf Hf O O O Hf O Hf O Hf Hf O O Hf Hf O O O O Hf O O O O Hf Hf O Hf Hf O O O O O O O O O Hf Hf Hf Hf O O O O O Hf O O Hf O O O O Hf O O O Hf Hf O O O Hf O O O O O O O O O O Ge Al Ge Al Al O O O O O Al Al Al O", "tags": "100010111010110001101101111100110011101101010001000101011110010100001000112212121111212222222122211212122112112211121222122111111112122211221221111111111111111111111", "positions_angstrom": [[9.81, 1.41, 11.552], [0.514, 7.755, 8.247], [7.578, 5.099, 6.285], [5.448, 2.96, 7.64], [0.664, 9.626, 12.287], [6.96, 9.418, 6.068], [9.361, 6.282, 12.692], [8.666, 2.552, 11.493], [2.923, 0.369, 9.771], [1.35, 4.02, 5.701], [2.018, 7.519, 11.874], [0.034, 3.964, 6.685], [1.645, 0.862, 10.606], [5.265, 2.276, 15.578], [3.249, 5.728, 5.931], [6.077, 6.374, 8.539], [7.47, 6.648, 5.712], [9.944, 6.241, 10.075], [0.72, 0.709, 11.931], [3.808, 7.034, 6.695], [3.993, 3.822, 11.565], [4.943, 3.425, 12.818], [5.039, 7.69, 5.866], [7.871, 9.194, 14.76], [1.024, 5.141, 11.93], [7.907, 10.108, 10.615], [7.666, 2.144, 10.266], [6.059, 6.903, 11.49], [6.71, 7.757, 7.972], [0.316, 5.029, 7.877], [7.896, 0.737, 9.475], [4.474, 9.374, 11.974], [4.504, 6.445, 8.069], [2.979, 3.756, 7.772], [7.993, 2.665, 12.948], [4.053, 10.205, 10.695], [9.29, 4.012, 11.185], [4.164, 3.02, 8.596], [9.964, 5.436, 11.478], [1.395, 8.185, 14.396], [4.05, 3.232, 5.448], [1.992, 6.068, 9.654], [5.555, 2.891, 6.033], [1.819, 8.706, 12.948], [9.461, 0.794, 8.879], [3.743, 1.508, 9.005], [9.966, 0.881, 7.35], [7.341, 7.862, 11.582], [0.534, 10.145, 7.037], [2.902, 4.169, 6.181], [2.411, 9.718, 8.776], [6.154, 6.104, 10.111], [6.595, 4.036, 5.521], [2.593, 3.089, 11.779], [0.008, 2.388, 7.073], [8.334, 9.564, 13.258], [6.18, 5.888, 12.745], [3.639, 5.433, 11.683], [4.746, 7.829, 11.566], [0.559, 6.25, 8.888], [9.084, 4.483, 6.12], [7.388, 9.421, 11.946], [1.488, 8.949, 7.691], [4.547, 3.674, 10.037], [8.576, 0.774, 6.54], [6.12, 1.372, 5.858], [6.996, 5.216, 7.821], [7.029, 0.372, 6.794], [2.228, 6.06, 11.262], [2.605, 8.134, 6.805], [6.599, 0.377, 8.418], [6.583, 7.89, 6.348], [3.83, 2.247, 17.899], [3.165, 7.998, 17.73], [6.766, 5.871, 23.157], [1.848, 0.623, 21.351], [6.267, 4.146, 19.202], [2.958, 9.37, 21.632], [2.702, 3.595, 14.594], [9.624, 4.121, 21.152], [4.85, 0.482, 17.661], [4.141, 6.092, 17.558], [2.322, 6.032, 16.231], [1.286, 4.097, 19.165], [4.324, 2.373, 23.121], [1.209, 4.392, 15.825], [0.372, 0.619, 22.738], [4.378, 0.623, 21.157], [9.573, 2.372, 23.112], [2.961, 2.372, 21.641], [8.208, 5.87, 21.629], [9.571, 5.875, 23.108], [6.768, 9.366, 23.157], [2.654, 2.421, 19.572], [1.515, 2.371, 23.165], [5.623, 0.617, 22.742], [4.375, 4.12, 21.157], [10.046, 0.633, 17.719], [10.6, 2.502, 19.217], [7.094, 4.118, 21.35], [6.599, 7.581, 18.886], [5.622, 7.618, 22.735], [8.278, 7.469, 17.615], [5.622, 4.119, 22.742], [8.21, 2.37, 21.634], [8.011, 4.968, 14.722], [5.358, 9.176, 19.13], [1.845, 4.121, 21.351], [7.898, 5.82, 19.525], [7.898, 9.444, 19.347], [9.622, 7.619, 21.146], [7.094, 0.619, 21.347], [2.681, 5.845, 19.356], [7.329, 0.949, 17.466], [8.954, 2.35, 17.845], [0.37, 4.12, 22.74], [9.383, 9.231, 17.812], [2.958, 5.872, 21.635], [1.514, 5.873, 23.159], [9.626, 0.624, 21.15], [0.542, 8.059, 17.299], [4.372, 7.618, 21.151], [6.767, 2.367, 23.161], [6.321, 0.503, 19.198], [7.56, 7.446, 14.675], [7.646, 4.113, 17.704], [1.091, 0.641, 19.18], [7.874, 2.295, 19.551], [5.386, 5.99, 19.285], [2.434, 0.572, 17.725], [5.357, 2.309, 19.289], [0.37, 7.62, 22.732], [0.233, 9.276, 19.377], [1.841, 7.621, 21.34], [4.325, 9.368, 23.107], [8.208, 9.369, 21.627], [9.028, 5.646, 17.842], [2.167, 3.566, 17.39], [7.092, 7.62, 21.34], [1.516, 9.367, 23.157], [1.581, 7.696, 19.039], [9.574, 9.371, 23.102], [4.323, 5.873, 23.112], [4.725, 4.124, 17.735], [6.615, 10.163, 15.163], [0.205, 5.859, 18.91], [3.291, 9.433, 13.079], [10.13, 3.961, 17.103], [0.059, 3.664, 14.214], [1.233, 1.409, 13.273], [9.058, 9.303, 15.79], [6.473, 5.887, 14.428], [1.184, 7.358, 15.847], [6.708, 1.294, 15.826], [3.772, 9.64, 18.202], [8.783, 3.304, 14.325], [5.69, 7.195, 17.121], [5.115, 5.155, 15.192], [2.668, 9.463, 19.611], [5.922, 9.939, 12.448], [8.244, 2.238, 15.63], [4.529, 3.543, 14.49], [9.098, 6.378, 14.348], [1.611, 3.076, 13.21], [10.305, 6.179, 15.596]]}, "run_times": ["melt and quench of 2 cells with the learned potential PET-MAD, 64 runs (165 atoms): 2,256 to 6,742 s each on 4 vCPUs (AMD EPYC, Intel Xeon).", "r²SCAN relaxation, 128 runs (165 atoms): 96 to 715 s each on 16 vCPUs (AMD EPYC, Intel Xeon).", "HSE06 single point, 4 runs (165 atoms): 383 to 537 s each on 16 vCPUs (AMD EPYC)."]}